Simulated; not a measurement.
{"subject": "Segregation of Si in place of Co to the Σ11 (113)[1-10] symmetric tilt boundary of CoSi2 (fluorite)", "series": ["Guests in place of Co at the Σ11 (113)[1-10] symmetric tilt boundary of CoSi2 (fluorite), in which the guest changes", "Si in place of Co at the grain boundaries of CoSi2 (fluorite), in which the boundary changes"], "method": "Plane-wave PAW r²SCAN, at a cutoff of 510 eV, with no spin–orbit coupling, zero-point energy or entropy. The periodic cell has 180 sites and one guest for every 0.94 nm² of the boundary, 8.4 Å from its images. Its size is fixed, and its second boundary, whose atoms are held, is 12.1 Å away. The learned potential PET-MAD proposed forms at the boundary from 77 starts. r²SCAN relaxed 9 of those forms, mostly the likeliest to be lowest. The perfect crystal, in a cell of 96 sites, was searched likewise. A guest beside a vacancy wasn't tried, and a large one may lie lower there. Relaxations ran to 0.015 eV/Å, looser than the program's default, on 4 k-points with a Gaussian smearing of 0.25 eV. Each energy is a single point on 25 k-points, at a smearing of 0.15 eV, with a search for lower electronic states, extrapolated to no smearing. In those the program solves a few k-points and interpolates to the rest, which isn't its default, and the search's trials take a coarser mesh. The other cells' meshes are about as dense. The other methods are such single points on r²SCAN's lowest structures, scaled to their own volume of CoSi2: PBEsol (390 eV, lengths × 0.9993) and RPBE (390 eV, lengths × 1.0144). Neighbours are an element's atoms up to 1.25 times as far as its nearest. A Bader charge is left out where the program warned that the basins are ill-defined. A segregation energy is a form's energy less that of the guest's lowest form in the perfect crystal, so a negative one means that the boundary binds it. Whether the guest would dissolve or precipitate isn't tested.", "known_errors": "In our tests on 6 cases in conducting compounds, twice the area moved the lowest segregation energy by 0.03 eV on average (3% of the mean size, and at most 0.05 eV), and the change in the work of separation by 0.02 eV on average (2% of the mean size, and at most 0.03 eV). Harder searches on other potentials found a form over 0.05 eV lower, in the bulk or at the boundary, in 1 of 20 random cases, and on the faces in 1 of 20. The wider cells were of NiAl, RuAl and TiN, the searches were in those, ZrN and TaN, and neither had a silicide or an antisite. ", "lab_check": "Too few measurements could be compared to pass or fail our segregation energies in conducting compounds. Against the only one, a loosely measured free energy in NiAl, r²SCAN bound the guest too strongly, by 438% of the measured size.", "clean_boundary": {"method": "r²SCAN", "crystal": "fluorite", "sigma": 11, "disorientation_deg": 50.48, "energy_J_m2": 1.024, "excess_volume_A": 0.06, "work_of_separation_J_m2": 3.26, "roomiest_hole_radius_A": 2.29, "roomiest_hole_radius_in_the_bulk_A": 2.3, "repeat_in_coincidence_cells": 2, "found_by": "A search of 2,272 trials on interatomic potentials, ranked by the learned PET-MAD, varied the grains' slide, the boundary's number of atoms and its repeat, at the crystal's composition. r²SCAN relaxed the lowest candidates, and this is the lowest of those that ended soundly, or the simplest that ties with it."}, "in_the_perfect_crystal": [{"form": "in place of Co", "r²SCAN": {"site_without_the_guest": {"neighbours": "8 Si at a mean 2.30 Å", "Voronoi_volume_A3": 10.6}, "guest_to_neighbours_A": {"Si": [2.45, 2.45, 2.45, 2.45, 2.45, 2.45, 2.45, 2.45]}, "guest_Voronoi_volume_A3": 12.7, "largest_move_of_the_host_A": 0.15, "guest_Bader_charge_e": -0.8}}], "at_the_boundary": [{"form": "in place of Co, on the plane", "such_places_per_nm2": 2.13, "r²SCAN": {"site_without_the_guest": {"neighbours": "7 Si at a mean 2.35 Å and 5 Co at a mean 2.65 Å", "Voronoi_volume_A3": 10.9}, "guest_off_that_site_A": 1.47, "guest_to_neighbours_A": {"Co": [2.22, 2.24], "Si": [2.31, 2.34, 2.38, 2.42]}, "guest_Voronoi_volume_A3": 13.2, "largest_move_of_the_host_A": 0.28, "guest_Bader_charge_e": -0.15, "segregation_energy_eV": 0.11}}, {"form": "in place of Co, 3.6 Å from the plane", "such_places_per_nm2": 2.13, "r²SCAN": {"site_without_the_guest": {"neighbours": "8 Si at a mean 2.33 Å and 1 Co at a mean 2.54 Å", "Voronoi_volume_A3": 10.6}, "guest_to_neighbours_A": {"Co": [2.25], "Si": [2.41, 2.42, 2.42, 2.47, 2.53, 2.64, 2.68, 2.69]}, "guest_Voronoi_volume_A3": 13.1, "largest_move_of_the_host_A": 0.37, "segregation_energy_eV": 0.14}}, {"form": "in place of Co, on the plane", "such_places_per_nm2": 2.13, "r²SCAN": {"site_without_the_guest": {"neighbours": "9 Si at a mean 2.47 Å and 1 Co at a mean 2.73 Å", "Voronoi_volume_A3": 12.2}, "guest_to_neighbours_A": {"Co": [2.43], "Si": [2.48, 2.5, 2.55, 2.6, 2.64, 2.65, 2.68, 2.74, 2.83]}, "guest_Voronoi_volume_A3": 14.3, "largest_move_of_the_host_A": 0.3, "segregation_energy_eV": 0.28}}, {"form": "in place of Co, on the plane (the roomiest site)", "such_places_per_nm2": 2.13, "r²SCAN": {"site_without_the_guest": {"neighbours": "9 Si at a mean 2.48 Å and 1 Co at a mean 2.73 Å", "Voronoi_volume_A3": 12.2}, "guest_to_neighbours_A": {"Co": [2.38], "Si": [2.52, 2.54, 2.54, 2.56, 2.6, 2.63, 2.63, 2.83, 2.85]}, "guest_Voronoi_volume_A3": 14.0, "largest_move_of_the_host_A": 0.32, "segregation_energy_eV": 0.44}}, {"form": "in place of Co, 3.5 Å from the plane", "such_places_per_nm2": 2.13, "r²SCAN": {"site_without_the_guest": {"neighbours": "8 Si at a mean 2.31 Å", "Voronoi_volume_A3": 10.7}, "guest_to_neighbours_A": {"Si": [2.42, 2.42, 2.46, 2.47, 2.47, 2.49, 2.5, 2.56]}, "guest_Voronoi_volume_A3": 13.1, "largest_move_of_the_host_A": 0.21, "guest_Bader_charge_e": -0.64, "segregation_energy_eV": 0.53}}, {"form": "in place of Co, 3.5 Å from the plane", "such_places_per_nm2": 2.13, "r²SCAN": {"site_without_the_guest": {"neighbours": "8 Si at a mean 2.31 Å", "Voronoi_volume_A3": 10.8}, "guest_to_neighbours_A": {"Si": [2.43, 2.44, 2.45, 2.45, 2.47, 2.5, 2.51, 2.58]}, "guest_Voronoi_volume_A3": 13.2, "largest_move_of_the_host_A": 0.22, "guest_Bader_charge_e": -0.59, "segregation_energy_eV": 0.55}}, {"form": "in place of Co, 2.1 Å from the plane (the tightest site)", "such_places_per_nm2": 2.13, "r²SCAN": {"site_without_the_guest": {"neighbours": "8 Si at a mean 2.30 Å and 1 Co at a mean 2.62 Å", "Voronoi_volume_A3": 10.3}, "guest_to_neighbours_A": {"Co": [2.23], "Si": [2.32, 2.41, 2.42, 2.44, 2.45, 2.56, 2.57, 2.58]}, "guest_Voronoi_volume_A3": 12.2, "largest_move_of_the_host_A": 0.43, "segregation_energy_eV": 1.3}}], "lowest_form": {"segregation_energy_eV": {"r²SCAN": 0.11, "PBEsol": 0.02, "RPBE": 0.0}, "agreement": "In r²SCAN the guest prefers the bulk. In PBEsol and RPBE the value is within 0.05 eV of zero. They span 0.11 eV, or 100% of the largest."}, "cohesion": {"method": "The cell is parted at the weakest cut that was found for the clean boundary (others may be as weak) by 13 Å of vacuum, with a dipole correction, and relaxed. The change in the work of separation is the guest's energy on the faces less that in its lowest form at the boundary (Rice and Wang's measure), so a positive one strengthens it and a negative one embrittles it. This is ideal brittle parting, with no plasticity, and it matters only as far as the guest gathers there. r²SCAN relaxed 4 of the potential's forms on the faces.", "lab_check": "Too few measurements could be compared to pass or fail our changes to cohesion in conducting compounds. r²SCAN had the right sign for 0 of 2 guests that mechanical tests find to strengthen NiAl's boundaries, or for 2 of 2 with the guest left where the cut finds it. No other compound was checked.", "doubts": ["Some of these results are doubtful; see the notes after them."], "with_the_guest_in_its_lowest_form_on_or_just_under_either_face": {"form": "in place of Co, in the outermost plane of a face that ends in Co and Si", "r²SCAN": {"site_without_the_guest": {"neighbours": "5 Si at a mean 2.28 Å"}, "guest_to_neighbours_A": {"Si": [2.43, 2.46, 2.48, 2.49, 2.57]}, "largest_move_of_the_host_A": 0.26, "guest_Bader_charge_e": -0.19, "change_in_work_function_eV": -0.06, "segregation_energy_eV": -1.85}, "change_in_work_of_separation_eV_per_guest": {"r²SCAN": -1.97, "PBEsol": -1.88, "RPBE": -1.58}, "at_this_coverage": {"r²SCAN": {"J_m2": -0.34, "percent_of_the_clean_work": -10.3}}, "agreement": "The methods agree on the sign. In r²SCAN, PBEsol and RPBE it lowers the work of separation of the boundary. They span 0.39 eV, or 20% of the largest."}, "with_the_guest_left_where_that_cut_finds_it": {"form": "in the outermost plane of a face that ends in Co and Si, with one Co site left empty on the other face", "r²SCAN": {"site_without_the_guest": {"neighbours": "6 Si at a mean 2.34 Å and 4 Co at a mean 2.59 Å"}, "guest_to_neighbours_A": {"Si": [2.45, 2.46, 2.5, 2.51]}, "largest_move_of_the_host_A": 0.24, "guest_Bader_charge_e": -0.06, "change_in_work_function_eV": 0.08, "segregation_energy_eV": -1.1}, "change_in_work_of_separation_eV_per_guest": {"r²SCAN": -1.21, "PBEsol": -1.04, "RPBE": -1.03}, "at_this_coverage": {"r²SCAN": {"J_m2": -0.21, "percent_of_the_clean_work": -6.3}}, "agreement": "The methods agree on the sign. In r²SCAN, PBEsol and RPBE it lowers the work of this parting, which isn't the easiest. They span 0.18 eV, or 15% of the largest."}, "notes_on_the_results": {"doubts": ["In r²SCAN, on the faces, the cell without the guest is magnetic, which may be an artefact.", "So its faces are metastable, and the value of a guest that disturbs them is unsure by up to about 0.6 eV."]}}, "structure": {"about": "The lowest form at the boundary, relaxed in r²SCAN, in Å, from the guest outwards. The boundary is normal to z.", "cell": [[9.397, 6.233, 0.0], [-5.638, 6.233, 0.0], [0.0, 0.0, 24.167]], "atoms": "Si 0.00 0.00 0.00; Co 2.02 0.92 0.02; Co -1.99 1.02 -0.05; Si -0.06 1.48 1.77; Si -0.07 1.56 -1.74; Si -1.83 -1.52 0.02; Si 1.88 -1.53 0.02; Si 1.86 -0.21 -2.41; Si 1.87 -0.30 2.45; Si -1.95 -0.19 -2.41; Si -1.94 -0.29 2.46; Si -0.03 -3.16 -1.13; Si -0.04 -3.23 1.13; Co -0.04 0.40 -3.59; Co -0.03 0.30 3.62; Co 1.85 -2.48 -2.07; Si 1.86 3.03 -1.09; Si 1.86 3.00 1.18; Co -1.92 -2.45 -2.06; Co 1.83 -2.55 2.08; Co -1.90 -2.52 2.08; Si -1.92 3.08 1.15; Si -0.04 -1.88 -3.32; Si -1.90 3.19 -1.11; Si -0.03 -1.98 3.35; Co -0.02 3.71 2.10; Si 3.76 1.40 -1.48; Si 3.78 1.33 1.50; Si -3.80 1.33 1.45; Si -3.80 1.41 -1.48; Co 0.01 3.80 -2.06; Si 0.07 4.74 0.07; Si -0.03 2.58 4.16; Si -0.03 2.68 -4.14; Si -3.81 -3.09 -1.11; Si -3.78 -3.20 1.14; Co 3.71 0.42 -3.55; Co 3.74 0.31 3.55; Co -3.81 0.32 3.53; Co -3.79 0.42 -3.56; Si 1.84 0.97 -4.82; Si 1.87 0.86 4.84; Si -1.93 0.88 4.82; Si -1.92 0.98 -4.82; Si -1.92 -4.71 -1.54; Si 3.73 -1.87 -3.32; Si -3.80 -1.87 -3.31; Si 3.73 -1.97 3.35; Si -3.80 -1.97 3.33; Si -1.91 -4.86 1.53; Co 3.74 3.67 2.09; Co 3.69 3.78 -2.05; Si -0.03 -0.72 -5.63; Si -0.03 -0.83 5.64; Si 1.87 4.27 3.35; Si 1.84 -3.57 -4.10; Co 5.70 0.89 -0.01; Si -1.91 -3.57 -4.10; Si 1.86 4.33 -3.38; Si 1.85 -3.67 4.10; Si -1.91 -3.67 4.09; Co -5.76 0.85 0.00; Co 1.84 5.46 -1.28; Si -5.77 -1.51 0.07; Si 5.53 -0.14 -2.38; Si -5.59 -0.15 -2.35; Si 5.61 -0.24 2.34; Co -0.04 -3.01 -5.30; Si 3.73 2.56 4.11; Si -5.66 -0.26 2.32; Si 3.72 2.66 -4.10; Co -0.03 -3.12 5.31; Co 1.86 3.12 5.32; Co -1.92 3.13 5.31; Co 1.85 3.22 -5.33; Co -1.92 3.24 -5.30; Si 3.72 -0.70 -5.62; Si 3.73 -0.81 5.63; Si -3.79 -0.71 -5.61; Si -3.80 -0.81 5.61; Co 1.85 -0.13 -6.81; Co -1.92 -0.13 -6.80; Co -1.92 -0.24 6.80; Co -1.91 -5.82 -3.53; Co 1.85 -0.26 6.84; Co -1.90 -5.92 3.53; Co -3.80 -3.00 -5.29; Si 1.84 -2.43 -6.50; Si -1.92 -2.43 -6.49; Co -3.78 -3.11 5.30; Si 1.84 -2.55 6.50; Si -1.91 -2.55 6.49; Si 5.62 0.87 4.79; Si 5.61 0.98 -4.79; Si -0.03 3.69 6.50; Si -5.67 0.86 4.81; Si -5.68 0.97 -4.80; Si -0.04 3.81 -6.50; Si 1.84 2.00 7.31; Si -1.91 2.00 7.31; Si 1.85 2.12 -7.33; Si -1.92 2.13 -7.31; Si -0.04 0.44 -8.00; Si -0.04 0.31 8.01; Si 1.86 5.43 5.61; Si 1.85 5.53 -5.62; Si 3.74 3.68 6.50; Si -0.03 -4.11 -7.31; Si 3.73 3.80 -6.50; Si -0.04 -4.23 7.31; Co 5.60 -0.12 -6.78; Co 5.61 -0.23 6.79; Si 3.73 0.45 -7.99; Si 3.74 0.32 8.02; Co -5.67 -0.13 -6.79; Si -3.80 0.44 -7.99; Si -3.79 0.31 8.02; Co -5.67 -0.25 6.83; Co -0.03 2.56 8.56; Co -0.04 2.70 -8.57; Si -1.92 -1.36 8.73; Si -1.93 -1.27 -8.76; Si 1.86 -1.27 -8.78; Si 1.85 -1.40 8.80; Si -3.80 -4.10 -7.31; Si 5.61 2.01 7.30; Co -1.91 -3.54 -8.56; Co 1.85 -3.55 -8.59; Co 1.85 -3.69 8.56; Co -1.91 -3.68 8.56; Co 3.73 2.55 8.56; Co 3.73 2.69 -8.59; Si -0.04 4.88 8.73; Co -0.04 -0.71 -9.99; Si -1.91 -5.79 -7.99; Co -0.06 -0.84 10.05; Si -1.91 -5.92 8.01; Si -0.03 -2.99 -9.75; Si 0.04 -3.12 9.73; Si 1.92 3.11 9.74; Si -1.99 3.13 9.75; Si 1.85 3.25 -9.76; Si 5.59 -1.26 -8.76; Si -1.92 3.28 -9.76; Si -5.66 -1.27 -8.77; Si -5.66 -1.40 8.79; Si -0.01 1.44 10.54; Si -0.02 1.64 -10.55; Co 3.73 -0.64 -10.01; Co -3.79 -0.64 -10.01; Co 3.75 -0.79 10.06; Co -3.77 -0.79 10.06; Si -3.79 -2.95 -9.75; Si -3.87 -3.10 9.75; Si -1.90 0.03 -10.90; Si 1.83 -0.03 -10.93; Si 1.84 -0.22 11.00; Si -1.91 -0.06 11.00; Co -1.91 -2.52 10.82; Si 3.71 1.58 10.66; Si 3.71 1.69 -10.66; Si -3.80 1.58 10.66; Co -0.04 3.71 10.82; Si -3.80 1.69 -10.66; Co 1.82 5.39 10.05; Co 1.84 5.53 -9.99; Si -1.90 -4.60 -10.55; Si -1.89 -4.80 10.54; Si -0.16 -1.75 -12.00; Si 5.62 0.03 -10.90; Si -5.69 -0.03 -10.93; Si 5.60 -0.06 11.00; Co 1.77 2.08 12.06; Si -5.68 -0.22 11.00; Co -1.85 2.14 -12.06; Si -3.66 -1.72 -12.00; Si 3.85 -1.72 -12.00; Co -0.11 -4.15 12.06; Si 1.72 4.48 -12.00; Co -3.73 -4.10 -12.06"}, "run_times": ["relaxations with the learned potential PET-MAD, which propose the guest's sites, 3 runs (96 to 180 atoms): 59 to 736 s each on 16 vCPUs (AMD EPYC).", "r²SCAN relaxation, 13 runs (96 to 180 atoms): 70 to 430 s each on 8 vCPUs (AMD EPYC).", "r²SCAN single point, with a search for lower electronic states, in the DFT code, 2 runs (96 atoms): 462 to 477 s each on 8 vCPUs (AMD EPYC).", "PBEsol stresses of the perfect crystal, for its lattice, in the DFT code (3 atoms): 6 s on 16 vCPUs (AMD EPYC).", "PBEsol single point, with a search for lower electronic states, in the DFT code, 2 runs (96 atoms): 176 to 182 s each on 8 vCPUs (AMD EPYC).", "RPBE stresses of the perfect crystal, for its lattice, in the DFT code (3 atoms): 6 s on 16 vCPUs (AMD EPYC).", "RPBE single point, with a search for lower electronic states, in the DFT code, 2 runs (96 atoms): 163 to 236 s each on 8 vCPUs (AMD EPYC).", "r²SCAN single point, with a search for lower electronic states, in the DFT code, 12 runs (180 atoms): 52 to 176 s each on one H200.", "PBEsol single point, with a search for lower electronic states, in the DFT code, 5 runs (180 atoms): 21 to 37 s each on one H200.", "RPBE single point, with a search for lower electronic states, in the DFT code, 3 runs (180 atoms): 23 to 38 s each on one H200.", "r²SCAN relaxation, 2 runs (180 atoms): 25 to 28 s each on one H100.", "r²SCAN relaxation, 7 runs (180 atoms): 16 to 47 s each on one H200.", "r²SCAN single point, with a search for lower electronic states, in the DFT code (180 atoms): 98 s on one H100.", "RPBE single point, with a search for lower electronic states, in the DFT code, 2 runs (180 atoms): 36 to 41 s each on one H100."]}